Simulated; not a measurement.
{"material": "Sr₀.₅Pb₀.₅SnO₃/SrHfO₃ on LaAl₀.₅Y₀.₅O₃(001)", "family": "junctions of perovskite oxides", "design": {"substrate": "LaAl0.5Y0.5O3", "face": "001", "first": "Sr0.5Pb0.5SnO3", "second": "SrHfO3"}, "junction": "Sr₀.₅Pb₀.₅SnO₃/SrHfO₃ on LaAl₀.₅Y₀.₅O₃(001)", "structure": "perovskite", "substrate": "LaAl₀.₅Y₀.₅O₃", "face": "(001)", "method": {"program": "dft", "version": "0.2.0 for most permittivities and relaxations of superlattices", "settings": "PAW at 520 eV. Each layer is relaxed in r²SCAN as a strained bulk crystal. Its band edges are those of a dielectric-dependent hybrid, which is PBE0 with its share of exact exchange set once to the inverse of the layer's electronic permittivity in r²SCAN. r²SCAN adds the shifts from a finer k-mesh and from spin–orbit coupling. The potentials at the atoms of an r²SCAN superlattice line up the two layers, whose middles are held while the interfaces relax, and the barriers are the mean of its two interfaces'."}, "check_against_measurements": {"summary": "The barrier for holes was compared with five measured junctions (Schafranek et al., 2011; Treske et al., 2015; Baniecki et al., 2017; Kim et al., 2019; Hoffmann et al., 2026), which are too few for a verdict. Two of the five are photoemission values that their authors think 0.3 and 0.4 eV too small, and two more junctions were left out since laboratories disagree. Its mean error was 0.58 eV in a value, more than the measured values' mean size of 0.34 eV, and 0.43 eV in a change between two junctions, which beats predicting no change (0.73 eV) only through one of the five. Two barriers calculated as 1.1 eV were measured as 0.16 and 0.30 eV, and one calculated as −0.54 eV as 0.15 eV. HSE06, which hadn't been chosen beforehand, did better on the same five, with 0.37 eV in a value and 0.16 eV in a change. The barrier for electrons did worse than predicting no change, with a mean error of 1.2 eV on six junctions, whose values were derived from valence offsets and gaps, or from tunnelling fits that their authors call underestimates (Kim et al., 2017 and 2019; Cho et al., 2021). Alloys and the gaps are unchecked.", "properties": {"barrier for holes": {"bar": "missed, with too few cases, an error in a change of 0.43 eV, against a bar of 0.35 and 0.73 for predicting no change, and an error in a value of 0.58 eV, against a bar of 0.17", "least_change_taken_as_resolved": "0.75 eV"}}, "failed": {"barrier for electrons": "an error in a change of 0.83 eV, against a bar of 0.13 and 0.27 for predicting no change"}}, "warnings": "An alloy is one small ordered cell, the interfaces are undoped, and the atoms don't vibrate. Whether a layer could be grown, or would relax its strain, separate or take another structure, is untested. Each bulk layer keeps a centre of inversion, so a ferroelectric is calculated unpolarised. The superlattice's free planes can polarise. In five junctions with a titanate, barring their moves in the plane changed the r²SCAN line-up by up to 0.05 eV. Relaxed in the DFT code's r²SCAN, eleven alloys' lattice constants lay from 0.1% below to 0.8% above the interpolated ones, so an alloy's strains can be out by that much. Two B cations in equal amounts are in rock-salt order, whose gap may be far from a random alloy's. The layers share an AO plane at one interface and a BO₂ plane at the other, and the barriers are the mean of the two. Those planes leave no charge even where the cations' valences differ, so any electron gas is left out.", "definitions": "The barrier for electrons is the second layer's conduction edge less the first's, and that for holes is the first's valence edge less the second's. Of the four methods, the last is the result, and the only one that the check against measurements speaks of. The substrate only sets the lattice in the plane. Strain is positive under tension, against a lattice that in an alloy is interpolated linearly between calculated ones.", "barriers_from_the_first_layer_into_the_second_eV": {"r²SCAN": {"electrons": 1.778, "holes": 0.56}, "HSE06": {"electrons": 1.978, "holes": 0.794}, "dielectric-dependent hybrid": {"electrons": 2.099, "holes": 0.958}, "that hybrid with spin–orbit coupling": {"electrons": 2.049, "holes": 0.923}}, "calculated_alignment": "straddling (type I)", "layers": [{"material": "Sr₀.₅Pb₀.₅SnO₃", "is_an_ordered_model_of_an_alloy": true, "strains_along_the_cell_vectors_in_the_plane_percent": [-1.03, -1.03], "principal_strains_in_the_plane_percent": [-1.03, -1.03], "strain_along_the_growth_percent": 0.99, "mean_bonds_A": {"Sn–O": 2.058}, "mean_B_O_B_angles_degrees": {"in the plane": 157.8, "across the plane": 160.8}, "electronic_permittivity_r2scan": 4.72, "share_of_exact_exchange": 0.212, "orbitals_of_the_edges_r2scan": {"valence": {"O 2s": 0.006, "O 2p": 0.735, "Sn 5p": 0.01, "Pb 6s": 0.244}, "conduction": {"O 2s": 0.149, "O 2p": 0.256, "Sn 5s": 0.533, "Sr 5s": 0.016, "Pb 6s": 0.042}}, "gap_eV": {"r²SCAN": 2.31, "HSE06": 2.961, "dielectric-dependent hybrid": 3.366, "that hybrid with spin–orbit coupling": 3.347}, "structure_before_relaxing_A": {"symbols": ["O", "O", "O", "O", "O", "O", "O", "O", "O", "O", "O", "O", "Sn", "Sn", "Sn", "Sn", "Sr", "Pb", "Sr", "Pb"], "cell": [[5.682, 0.0, 0.0], [0.0, 5.682, 0.0], [0.0, 0.0, 8.169478]], "positions": [[1.27845, 1.56255, -0.204237], [4.11945, 1.27845, 0.204237], [1.56255, 4.40355, -0.204237], [4.40355, 4.11945, 0.204237], [0.2841, 0.0, 2.04237], [2.5569, 2.841, 2.04237], [1.27845, 1.56255, 4.288976], [4.11945, 1.27845, 3.880502], [1.56255, 4.40355, 4.288976], [4.40355, 4.11945, 3.880502], [-0.2841, 0.0, 6.127109], [3.1251, 2.841, 6.127109], [0.0, 0.0, 0.0], [2.841, 2.841, 0.0], [0.0, 0.0, 4.084739], [2.841, 2.841, 4.084739], [2.841, 0.0, 2.04237], [0.0, 2.841, 2.04237], [2.841, 0.0, 6.127109], [0.0, 2.841, 6.127109]]}, "structure_after_relaxing_A": {"symbols": ["O", "O", "O", "O", "O", "O", "O", "O", "O", "O", "O", "O", "Sn", "Sn", "Sn", "Sn", "Sr", "Pb", "Sr", "Pb"], "cell": [[5.682, 0.0, 0.0], [0.0, 5.682, 0.0], [0.0, 0.0, 8.199224]], "positions": [[1.232728, 1.607389, 7.902656], [4.027326, 1.190346, 0.214055], [1.654674, 4.491654, 7.985169], [4.449272, 4.074611, 0.296568], [0.338669, 0.075275, 2.049806], [2.495415, 2.86507, 2.049806], [1.232728, 1.607389, 4.396179], [4.027326, 1.190346, 3.885557], [1.654674, 4.491654, 4.313667], [4.449272, 4.074611, 3.803044], [5.343331, -0.075275, 6.149418], [3.186585, 2.81693, 6.149418], [0.0, -0.0, -0.0], [2.841, 2.841, -0.0], [0.0, -0.0, 4.099612], [2.841, 2.841, 4.099612], [2.870997, -0.134541, 2.049806], [-0.008228, 2.735274, 2.049806], [2.811003, 0.134541, 6.149418], [0.008228, 2.946726, 6.149418]]}}, {"material": "SrHfO₃", "is_an_ordered_model_of_an_alloy": false, "strains_along_the_cell_vectors_in_the_plane_percent": [-1.7, -1.7], "principal_strains_in_the_plane_percent": [-1.7, -1.7], "strain_along_the_growth_percent": 1.15, "mean_bonds_A": {"Hf–O": 2.07}, "mean_B_O_B_angles_degrees": {"in the plane": 155.2, "across the plane": 160.5}, "electronic_permittivity_r2scan": 4.09, "share_of_exact_exchange": 0.244, "orbitals_of_the_edges_r2scan": {"valence": {"O 2p": 0.977, "Hf 5p": 0.01, "Hf 4f": 0.01}, "conduction": {"O 2p": 0.024, "Hf 5d": 0.975}}, "gap_eV": {"r²SCAN": 4.648, "HSE06": 5.733, "dielectric-dependent hybrid": 6.423, "that hybrid with spin–orbit coupling": 6.319}, "structure_before_relaxing_A": {"symbols": ["O", "O", "O", "O", "O", "O", "O", "O", "O", "O", "O", "O", "Hf", "Hf", "Hf", "Hf", "Sr", "Sr", "Sr", "Sr"], "cell": [[5.682, 0.0, 0.0], [0.0, 5.682, 0.0], [0.0, 0.0, 8.258299]], "positions": [[1.27845, 1.56255, -0.206461], [4.11945, 1.27845, 0.206461], [1.56255, 4.40355, -0.206461], [4.40355, 4.11945, 0.206461], [0.284095, 0.0, 2.064575], [2.556905, 2.841, 2.064575], [1.27845, 1.56255, 4.335611], [4.11945, 1.27845, 3.922688], [1.56255, 4.40355, 4.335611], [4.40355, 4.11945, 3.922688], [-0.284095, 0.0, 6.193724], [3.125095, 2.841, 6.193724], [0.0, 0.0, 0.0], [2.841, 2.841, 0.0], [0.0, 0.0, 4.129149], [2.841, 2.841, 4.129149], [2.841, 0.0, 2.064575], [0.0, 2.841, 2.064575], [2.841, 0.0, 6.193724], [0.0, 2.841, 6.193724]]}, "structure_after_relaxing_A": {"symbols": ["O", "O", "O", "O", "O", "O", "O", "O", "O", "O", "O", "O", "Hf", "Hf", "Hf", "Hf", "Sr", "Sr", "Sr", "Sr"], "cell": [[5.682, 0.0, 0.0], [0.0, 5.682, 0.0], [0.0, 0.0, 8.268346]], "positions": [[1.17102, 1.670193, 8.002519], [4.01202, 1.170807, 0.265828], [1.66998, 4.511193, 8.002519], [4.51098, 4.011807, 0.265828], [0.346689, 0.077233, 2.067087], [2.494311, 2.918233, 2.067087], [1.17102, 1.670193, 4.400001], [4.01202, 1.170807, 3.868346], [1.66998, 4.511193, 4.400001], [4.51098, 4.011807, 3.868346], [5.335311, -0.077233, 6.20126], [3.187689, 2.763767, 6.20126], [0.0, -0.0, -0.0], [2.841, 2.841, -0.0], [0.0, -0.0, 4.134173], [2.841, 2.841, 4.134173], [2.861758, -0.149202, 2.067087], [-0.020758, 2.691798, 2.067087], [2.820242, 0.149202, 6.20126], [0.020758, 2.990202, 6.20126]]}}], "superlattice": {"thicknesses_A": {"Sr₀.₅Pb₀.₅SnO₃": 22.5, "SrHfO₃": 26.9}, "atoms_held": [1, 3, 6, 8, 11, 14, 17, 20, 23, 26, 29, 31, 34, 36, 39, 42, 45, 48, 51, 53, 56, 59, 63, 66, 70, 73, 76, 79, 82, 85, 89, 92, 95, 98, 102, 105, 108, 111, 115, 118], "structure_before_relaxing_A": {"symbols": ["O", "O", "O", "O", "O", "O", "O", "O", "O", "O", "O", "O", "O", "O", "O", "O", "O", "O", "O", "O", "O", "O", "O", "O", "O", "O", "O", "O", "O", "O", "O", "O", "O", "Sn", "Sn", "Sn", "Sn", "Sn", "Sn", "Sn", "Sn", "Sn", "Sn", "Sn", "Sr", "Sr", "Sr", "Pb", "Pb", "Pb", "Sr", "Sr", "Pb", "Pb", "Pb", "O", "O", "O", "O", "O", "O", "O", "O", "O", "O", "O", "O", "O", "O", "O", "O", "O", "O", "O", "O", "O", "O", "O", "O", "O", "O", "O", "O", "O", "O", "O", "O", "O", "O", "O", "O", "O", "O", "O", "Hf", "Hf", "Hf", "Hf", "Hf", "Hf", "Hf", "Hf", "Hf", "Hf", "Hf", "Hf", "Hf", "Sr", "Sr", "Sr", "Sr", "Sr", "Sr", "Sr", "Sr", "Sr", "Sr", "Sr", "Sr", "Sr"], "cell": [[5.682, 0.0, 0.0], [0.0, 5.682, 0.0], [0.0, 0.0, 49.41999]], "positions": [[1.232728, 1.607389, 49.123423], [1.232728, 1.607389, 7.902656], [1.232728, 1.607389, 16.10188], [4.027326, 1.190346, 8.413279], [4.027326, 1.190346, 16.612503], [1.654674, 4.491654, 49.205936], [1.654674, 4.491654, 7.985169], [1.654674, 4.491654, 16.184393], [4.449272, 4.074611, 8.495792], [4.449272, 4.074611, 16.695016], [0.338669, 0.075275, 2.049806], [0.338669, 0.075275, 10.24903], [0.338669, 0.075275, 18.448254], [2.495415, 2.86507, 2.049806], [2.495415, 2.86507, 10.24903], [2.495415, 2.86507, 18.448254], [1.232728, 1.607389, 4.396179], [1.232728, 1.607389, 12.595403], [1.232728, 1.607389, 20.794627], [4.027326, 1.190346, 3.885557], [4.027326, 1.190346, 12.084781], [4.027326, 1.190346, 20.284005], [1.654674, 4.491654, 4.313667], [1.654674, 4.491654, 12.512891], [1.654674, 4.491654, 20.712115], [4.449272, 4.074611, 3.803044], [4.449272, 4.074611, 12.002268], [4.449272, 4.074611, 20.201492], [5.343331, 5.606725, 6.149418], [5.343331, 5.606725, 14.348642], [3.186585, 2.81693, 6.149418], [3.186585, 2.81693, 14.348642], [3.186585, 2.81693, 22.547866], [0.0, 0.0, 0.0], [0.0, 0.0, 8.199224], [0.0, 0.0, 16.398448], [2.841, 2.841, 8.199224], [2.841, 2.841, 16.398448], [0.0, 0.0, 4.099612], [0.0, 0.0, 12.298836], [0.0, 0.0, 20.49806], [2.841, 2.841, 4.099612], [2.841, 2.841, 12.298836], [2.841, 2.841, 20.49806], [2.870997, 5.547459, 2.049806], [2.870997, 5.547459, 10.24903], [2.870997, 5.547459, 18.448254], [5.673772, 2.735274, 2.049806], [5.673772, 2.735274, 10.24903], [5.673772, 2.735274, 18.448254], [2.811003, 0.134541, 6.149418], [2.811003, 0.134541, 14.348642], [0.008228, 2.946726, 6.149418], [0.008228, 2.946726, 14.348642], [0.008228, 2.946726, 22.547866], [1.17102, 1.670193, 24.349125], [1.17102, 1.670193, 32.617471], [1.17102, 1.670193, 40.885817], [4.01202, 1.170807, 24.88078], [4.01202, 1.170807, 33.149126], [4.01202, 1.170807, 41.417472], [4.01202, 1.170807, 0.265828], [1.66998, 4.511193, 24.349125], [1.66998, 4.511193, 32.617471], [1.66998, 4.511193, 40.885817], [4.51098, 4.011807, 24.88078], [4.51098, 4.011807, 33.149126], [4.51098, 4.011807, 41.417472], [4.51098, 4.011807, 0.265828], [0.346689, 0.077233, 26.682039], [0.346689, 0.077233, 34.950385], [0.346689, 0.077233, 43.218731], [2.494311, 2.918233, 26.682039], [2.494311, 2.918233, 34.950385], [2.494311, 2.918233, 43.218731], [1.17102, 1.670193, 29.014953], [1.17102, 1.670193, 37.283299], [1.17102, 1.670193, 45.551645], [4.01202, 1.170807, 28.483298], [4.01202, 1.170807, 36.751644], [4.01202, 1.170807, 45.01999], [1.66998, 4.511193, 29.014953], [1.66998, 4.511193, 37.283299], [1.66998, 4.511193, 45.551645], [4.51098, 4.011807, 28.483298], [4.51098, 4.011807, 36.751644], [4.51098, 4.011807, 45.01999], [5.335311, 5.604767, 22.547866], [5.335311, 5.604767, 30.816212], [5.335311, 5.604767, 39.084558], [5.335311, 5.604767, 47.352904], [3.187689, 2.763767, 30.816212], [3.187689, 2.763767, 39.084558], [3.187689, 2.763767, 47.352904], [0.0, 0.0, 24.614952], [0.0, 0.0, 32.883298], [0.0, 0.0, 41.151644], [2.841, 2.841, 24.614952], [2.841, 2.841, 32.883298], [2.841, 2.841, 41.151644], [2.841, 2.841, -0.0], [0.0, 0.0, 28.749125], [0.0, 0.0, 37.017471], [0.0, 0.0, 45.285817], [2.841, 2.841, 28.749125], [2.841, 2.841, 37.017471], [2.841, 2.841, 45.285817], [2.861758, 5.532798, 26.682039], [2.861758, 5.532798, 34.950385], [2.861758, 5.532798, 43.218731], [5.661242, 2.691798, 26.682039], [5.661242, 2.691798, 34.950385], [5.661242, 2.691798, 43.218731], [2.820242, 0.149202, 22.547866], [2.820242, 0.149202, 30.816212], [2.820242, 0.149202, 39.084558], [2.820242, 0.149202, 47.352904], [0.020758, 2.990202, 30.816212], [0.020758, 2.990202, 39.084558], [0.020758, 2.990202, 47.352904]]}, "structure_after_relaxing_A": {"symbols": ["O", "O", "O", "O", "O", "O", "O", "O", "O", "O", "O", "O", "O", "O", "O", "O", "O", "O", "O", "O", "O", "O", "O", "O", "O", "O", "O", "O", "O", "O", "O", "O", "O", "Sn", "Sn", "Sn", "Sn", "Sn", "Sn", "Sn", "Sn", "Sn", "Sn", "Sn", "Sr", "Sr", "Sr", "Pb", "Pb", "Pb", "Sr", "Sr", "Pb", "Pb", "Pb", "O", "O", "O", "O", "O", "O", "O", "O", "O", "O", "O", "O", "O", "O", "O", "O", "O", "O", "O", "O", "O", "O", "O", "O", "O", "O", "O", "O", "O", "O", "O", "O", "O", "O", "O", "O", "O", "O", "O", "Hf", "Hf", "Hf", "Hf", "Hf", "Hf", "Hf", "Hf", "Hf", "Hf", "Hf", "Hf", "Hf", "Sr", "Sr", "Sr", "Sr", "Sr", "Sr", "Sr", "Sr", "Sr", "Sr", "Sr", "Sr", "Sr"], "cell": [[5.682, 0.0, 0.0], [0.0, 5.682, 0.0], [0.0, 0.0, 49.41999]], "positions": [[1.217039, 1.597672, 49.108413], [1.232728, 1.607389, 7.902656], [1.232285, 1.605803, 16.101502], [4.027326, 1.190346, 8.413279], [4.027717, 1.188136, 16.612019], [1.615347, 4.461363, 49.156829], [1.654674, 4.491654, 7.985169], [1.655138, 4.489941, 16.180976], [4.449272, 4.074611, 8.495792], [4.44975, 4.071902, 16.693833], [0.346319, 0.05807, 2.048106], [0.338669, 0.075275, 10.24903], [0.342881, 0.06969, 18.446288], [2.524225, 2.873949, 2.059556], [2.495415, 2.86507, 10.24903], [2.492274, 2.862695, 18.446388], [1.228345, 1.613779, 4.392693], [1.232728, 1.607389, 12.595403], [1.23267, 1.602543, 20.79668], [4.030413, 1.190755, 3.878553], [4.027326, 1.190346, 12.084781], [4.029367, 1.187767, 20.268592], [1.662771, 4.500898, 4.320305], [1.654674, 4.491654, 12.512891], [1.654369, 4.486666, 20.716091], [4.458552, 4.07032, 3.799031], [4.449272, 4.074611, 12.002268], [4.444442, 4.074482, 20.196682], [5.34302, 5.609391, 6.148611], [5.343331, 5.606725, 14.348642], [3.187752, 2.815116, 6.148967], [3.186585, 2.81693, 14.348642], [3.15616, 2.794934, 22.54301], [-0.002607, -0.000987, -0.01712], [0.0, 0.0, 8.199224], [0.000514, -0.002375, 16.397659], [2.841, 2.841, 8.199224], [2.840565, 2.839035, 16.397852], [0.004702, 0.001059, 4.097319], [0.0, 0.0, 12.298836], [-0.002091, -0.010737, 20.49445], [2.839745, 2.843563, 4.100806], [2.841, 2.841, 12.298836], [2.845228, 2.836836, 20.495544], [2.876266, 5.549697, 2.056391], [2.870997, 5.547459, 10.24903], [2.871163, 5.543284, 18.44368], [5.671121, 2.745381, 2.048624], [5.673772, 2.735274, 10.24903], [5.672525, 2.729842, 18.445128], [2.812376, 0.137609, 6.152429], [2.811003, 0.134541, 14.348642], [0.008744, 2.946434, 6.149132], [0.008228, 2.946726, 14.348642], [0.021037, 2.8767, 22.545544], [1.165071, 1.688013, 24.392115], [1.17102, 1.670193, 32.617471], [1.170146, 1.669472, 40.885526], [4.021488, 1.18627, 24.865376], [4.01202, 1.170807, 33.149126], [4.009991, 1.168193, 41.415415], [4.034061, 1.173094, 0.204177], [1.71343, 4.558556, 24.411021], [1.66998, 4.511193, 32.617471], [1.669884, 4.510875, 40.887892], [4.49807, 4.035539, 24.928067], [4.51098, 4.011807, 33.149126], [4.511799, 4.00957, 41.41662], [4.468275, 4.056335, 0.228959], [0.33973, 0.089313, 26.682732], [0.346689, 0.077233, 34.950385], [0.340282, 0.078149, 43.221139], [2.49933, 2.904513, 26.684686], [2.494311, 2.918233, 34.950385], [2.49701, 2.913069, 43.216559], [1.173252, 1.669905, 29.019452], [1.17102, 1.670193, 37.283299], [1.163331, 1.674558, 45.54587], [4.014668, 1.17278, 28.491253], [4.01202, 1.170807, 36.751644], [4.005367, 1.163982, 45.03107], [1.671607, 4.511907, 29.010573], [1.66998, 4.511193, 37.283299], [1.674668, 4.514278, 45.534729], [4.51223, 4.012387, 28.48606], [4.51098, 4.011807, 36.751644], [4.512797, 4.005593, 45.022786], [5.365116, 5.666551, 22.541601], [5.336639, 5.603381, 30.816989], [5.335311, 5.604767, 39.084558], [5.341011, 5.593986, 47.349532], [3.187715, 2.765927, 30.817689], [3.187689, 2.763767, 39.084558], [3.172658, 2.781197, 47.350271], [0.004169, -0.016963, 24.618906], [0.0, 0.0, 32.883298], [-0.001033, -0.000582, 41.152215], [2.843127, 2.850473, 24.628855], [2.841, 2.841, 32.883298], [2.841264, 2.839843, 41.150336], [2.837519, 2.827206, -0.018332], [0.000652, -6e-05, 28.750669], [0.0, 0.0, 37.017471], [-0.000425, -0.003241, 45.288614], [2.843069, 2.841749, 28.752864], [2.841, 2.841, 37.017471], [2.837573, 2.837027, 45.280763], [2.86492, 5.540892, 26.679126], [2.861758, 5.532798, 34.950385], [2.860139, 5.53118, 43.220561], [5.663523, 2.68378, 26.690818], [5.661242, 2.691798, 34.950385], [5.66162, 2.690812, 43.219664], [2.820634, 0.12773, 22.527152], [2.820213, 0.149346, 30.815917], [2.820242, 0.149202, 39.084558], [2.814586, 0.128461, 47.358547], [0.02102, 2.990102, 30.817786], [0.020758, 2.990202, 39.084558], [0.014016, 2.98187, 47.356417]]}}, "run_times": ["r²SCAN relaxation of a strained layer in the DFT code, 4 runs (20 atoms): 30 to 57 s each on 16 vCPUs (AMD EPYC, Intel Xeon).", "r²SCAN bands and permittivity of a strained layer in the DFT code, 2 runs (20 atoms): 69 to 74 s each on 16 vCPUs (AMD EPYC).", "r²SCAN, HSE06, dielectric-dependent hybrid and spin–orbit levels of a strained layer in the DFT code, 2 runs (20 atoms): 148 to 222 s each on 16 vCPUs (AMD EPYC).", "r²SCAN relaxation of the superlattice (120 atoms): 296 s on 16 vCPUs (AMD EPYC)."]}